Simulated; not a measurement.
{"formula": "BaSr3Mo4O12", "space_group": "P4/nmm", "property": "relaxed structure and formation energy", "method": {"name": "r²SCAN+U (U = 2.7 eV on Mo)", "program": "our DFT code", "known_error": "On oxides and halides with a U in our tests, it missed measured formation enthalpies by 0.03 eV per atom and volumes by 1% on average. Its competing phases and elements may have used any of our builds. Put on one zero, their energies agreed within 0.13 meV per atom in nine of ten, but about one magnetic run in fifty ended in another state."}, "notes": ["A learned potential took the relaxation's first steps, and DFT finished it. No distortion of lower symmetry was looked for, except any that an order of spins or orbitals brings, so the crystal may be unstable against one.", "The hull is built from a list of measured and predicted phases of these elements, in the same method. Most of those were relaxed by a learned potential and then loosely by DFT, which in a few left the potential's cell as it was.", "The energies of the metals with a U, and of O₂, F₂ and Cl₂, each have a shift that is fitted to measured formation enthalpies.", "A label such as Sr1 counts that element's sites, in the structure's order.", "The formation energy is relative to bcc Ba, fcc Sr (ferromagnetic in r²SCAN, unlike the real metal; the moments lower that metal by about 8 meV per Sr atom), Mo's fitted energy and O₂'s fitted energy.", "In r²SCAN+U, our DFT code puts Mo₂O₃, of which our lists have no measured sample, 0.2 eV per Mo below a mixture of Mo and MoO₂, with the metal at its fitted energy. VASP, whose U acts on other orbitals, puts it 0.1 eV above. So the energy of a reaction in which trivalent Mo changes its valence is unsure by a few tenths of an eV per Mo, which can bear on the energy above the hull. The U also works against Mo–Mo bonds, and removes the pairs of MoO₂'s measured structure.", "The gap in r²SCAN+U may be too narrow, but a U on Mo or W can also open a gap in a crystal that is really a metal.", "r²SCAN+U can choose the wrong magnetic order, or give one to a crystal that really has none.", "With a U, an order of the d orbitals can distort a crystal far more than it really does."], "caution": "Some of these results are doubtful; see the notes after them.", "structure": {"origin_choice": 2, "cell": {"a": 5.766, "c": 15.84}, "sites": [["Ba", "2a", 0.75, 0.25, 0], ["Sr", "2b", 0.75, 0.25, 0.5], ["Sr", "4f", 0.75, 0.25, 0.2512], ["Mo", "2c", 0.25, 0.25, 0.1279], ["Mo", "2c", 0.25, 0.25, 0.3755], ["Mo", "2c", 0.25, 0.25, 0.6251], ["Mo", "2c", 0.25, 0.25, 0.8714], ["O", "2c", 0.25, 0.25, 0.2561], ["O", "2c", 0.25, 0.25, 0.4953], ["O", "2c", 0.25, 0.25, 0.7523], ["O", "2c", 0.25, 0.25, 0.9936], ["O", "8j", 0.0046, 0.0046, 0.376], ["O", "8j", 0.0048, 0.0048, 0.8695]], "relaxed_in": "r²SCAN+U (U = 2.7 eV on Mo)", "before_relaxation": {"source": "a guess, made by putting other elements into another crystal's structure, and relaxing or resizing it with learned potentials", "space_group": "P4/mmm", "cell": {"a": 3.988, "c": 15.951}, "sites": [["Ba", "1a", 0, 0, 0], ["Sr", "1b", 0, 0, 0.5], ["Sr", "2g", 0, 0, 0.2514], ["Mo", "2h", 0.5, 0.5, 0.1277], ["Mo", "2h", 0.5, 0.5, 0.376], ["O", "1c", 0.5, 0.5, 0], ["O", "1d", 0.5, 0.5, 0.5], ["O", "2h", 0.5, 0.5, 0.2522], ["O", "4i", 0, 0.5, 0.1297], ["O", "4i", 0, 0.5, 0.3763]]}}, "values": {"formation_energy_eV_per_atom": -2.617, "energy_above_hull_meV_per_atom": 21, "band_gap_eV": 0.62, "density_g_per_cm3": 6.15, "volume_Å3_per_atom": 13.17, "magnetic_order": "ferrimagnetic", "kind_of_order_is_decided_in_this_method": true, "net_moment_μB_per_formula_unit": 0.0, "dimensions_of_bonding": 3, "is_polar": false, "nearest_neighbours_Å": {"Mo–O": 1.89, "Sr–O": 2.8, "Ba–O": 2.88}, "neighbours": {"Ba": "12 O (4 at 2.88 and 8 at 2.90 Å) [BaO₁₂ cuboctahedron]", "Sr1 and Sr2": "12 O at 2.80 to 2.88 Å [SrO₁₂ cuboctahedron]", "Mo1 and Mo3": "6 O at 2.01 to 2.13 Å [MoO₆ octahedron]", "Mo2 and Mo4": "6 O at 1.89 to 2.00 Å [MoO₆ octahedron]", "O1, O2, O3 and O5": "2 Mo at 1.89 to 2.08 Å (179 to 180° apart) and 4 Sr at 2.83 to 2.88 Å", "O4": "2 Mo at 1.94 and 2.13 Å (180° apart) and 4 Ba at 2.88 Å", "O6": "2 Mo at 2.00 and 2.08 Å (178° apart), 2 Sr at 2.80 Å and 2 Ba at 2.90 Å"}, "shortest_distances_of_other_pairs_Å": {"Sr–Mo": 3.48, "Ba–Mo": 3.52, "Mo–Mo": 3.9, "Sr–Sr": 3.94, "Ba–Sr": 3.98}, "lowest_mixture_of_other_formulas": [{"formula": "SrMoO3", "space_group": "P-1", "share_of_atoms": 0.75, "formation_energy_eV_per_atom": -2.637, "structure_is_from": "the Materials Project"}, {"formula": "BaMoO3", "space_group": "P4/mmm", "share_of_atoms": 0.25, "formation_energy_eV_per_atom": -2.641, "structure_is_by_analogy": true}], "energy_above_that_mixture_meV_per_atom": 21}, "notes_on_the_results": {"notes": ["The crystal's relaxation began in space group P4/mmm with 20 atoms in the primitive cell, and didn't keep that symmetry.", "Through its 12 O, Ba shares faces with 4 Ba, 2 Sr and 8 Mo, and corners with 4 Ba and 8 Sr. Through its 12 O, Sr1 shares faces with 6 Sr and 8 Mo, and corners with 12 Sr. Through its 12 O, Sr2 shares faces with 1 Ba, 5 Sr and 8 Mo, and corners with 4 Ba and 8 Sr. Through their 6 O, Mo1 and Mo4 each share faces with 4 Ba and 4 Sr, and corners with 6 Mo (Mo–O–Mo 178 to 180°). Through their 6 O, Mo2 and Mo3 each share faces with 8 Sr, and corners with 6 Mo (Mo–O–Mo 179 to 180°).", "No other structure of this formula was found to lie lower.", "The pattern of the opposed spins is in doubt, since the order that was lowest in rougher runs seems to lack a change of structure by which the ground state gained.", "Against the structure on which the magnetic orders were first compared, the lowest one's relaxation shifts atoms by up to 0.12 Å.", "Occupations of the d shells' natural orbitals, out of 1 for each spin, with U = 2.7 eV on Mo: Mo4, majority 0.97, 0.39 × 2, 0.38, 0.35 and minority 0.36, 0.35, 0.33 × 2, 0.28; Mo1, majority 0.97, 0.92 × 2, 0.30 × 2 and minority 0.27, 0.26, 0.18, 0.15 × 2; Mo3, majority 0.97, 0.90 × 2, 0.30 × 2 and minority 0.27 × 2, 0.18, 0.15 × 2; Mo2, majority 0.97, 0.39, 0.37 × 2, 0.35 and minority 0.36, 0.35, 0.34 × 2, 0.29.", "The electrons with a U may settle in several states, and this is the lowest that a search found in this cell. The orbitals with a U have less symmetry than the starting structure, and the atoms were free to follow.", "Whether the band gap is direct is left open, since the calculated cell is nearly 8 copies of a smaller one, whose bands it folds together."]}, "run_times": {"relaxation_and_ground_state": ["The learned potential PET-MAD, first guess at the structure, which DFT may not use (20 atoms): 12 s on 4 vCPUs (AMD EPYC).", "Our DFT code, r²SCAN+U single point, 16 runs: from 18 s to 82 s (both of those: 20 atoms, 32 k-points, spin-polarised) on 4 vCPUs, summing to 10 min.", "Our DFT code, r²SCAN+U single point, 15 runs (spin-polarised): from 10 s (40 atoms, 49 k-points, light settings) to 24 s (40 atoms, 100 k-points) on 16 vCPUs, summing to 3.9 min.", "Our DFT code, r²SCAN+U search for the lowest filling of the orbitals, 2 runs (spin-polarised, light settings): 37 s (40 atoms, 9 k-points) and 12 min (20 atoms, 16 k-points) on 4 vCPUs.", "Our DFT code, r²SCAN+U relaxation, 7 runs (spin-polarised): from 32 s (20 atoms, 324 k-points, 7 steps) to 2.9 min (20 atoms, 243 k-points, 12 steps) on 16 vCPUs (AMD EPYC), summing to 9.2 min.", "Our DFT code, r²SCAN+U single point, 12 runs (40 atoms, spin-polarised): from 19 s (50 k-points, light settings) to 90 s (36 k-points, light settings) on 16 vCPUs, summing to 9.3 min.", "Our DFT code, r²SCAN+U relaxation, 2 runs (40 atoms, 100 k-points, spin-polarised): 5.7 min (8 steps) and 14 min (16 steps) on 16 vCPUs (AMD EPYC).", "Our DFT code, r²SCAN+U single point with band energies, 2 runs (40 atoms, 100 k-points, spin-polarised): 23 s (bands at 8 k-points) and 53 s (bands at 42 k-points) on 16 vCPUs (AMD EPYC).", "Together these used 13 vCPU-hours."]}}